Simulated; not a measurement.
{"material": "amorphous SiO₂/largely crystalline HfO₂ with an oxide layer of 75% Al and 25% Gd", "family": "dipole layers between amorphous silica and largely crystalline hafnia", "design": {"dopant": "Al", "codopant": "Gd", "share": 25}, "added_cations_1e14_per_cm2": {"Al": 5.44, "Gd": 1.81}, "method": "Learned potentials made this structure. NEP89 quenched the two films, and PET-MAD relaxed them, and then, with every mass set to 25 u, melted the middle of the stack at 5000 K, held it at 3200 K for 4.5 ps, cooled it to 1400 K in 9 ps and then to 100 K, and relaxed it. r²SCAN in VASP at 420 eV (PAW, Γ point, dipole correction) then relaxed it for up to 12 steps, towards 0.12 eV/Å. Atoms tagged 0 stayed where the potentials put them, and those tagged 2 moved as one body. A threshold shift is the vacuum step of a blank, which is the same stack with a layer of HfO₂, less this stack's. The learned potential is poor for open 4f shells, so it melted Y in place of Gd, and only the DFT relaxation tells the two apart. There Gd is trivalent, with its 4f electrons held in the core, so their levels are left out of the gap. Our DFT code has no PAW file of Eu, Gd or Yb with 4f in the core, so VASP calculated these cells. The undoped ones are our DFT code's.", "check_against_measurements": "This method missed its check: for six elements, differences between mean shifts were 0.32 V off, where 0.25 was allowed and predicting no change gives 0.44. That supports a large change's direction, and not its size. The other quantities are unchecked. Measured with Al alone, in other stacks: +40 mV for each 10¹⁴/cm² (Suarez-Segovia et al., IEEE Electron Device Letters), and +0.12 V for 0.56 nm of its oxide (Zheng et al., IEEE Transactions on Electron Devices, 2022). Measured with Gd alone, in other stacks: about −0.35 V from a cap of unknown dose, though +0.11 V without the gate's silicon overlayer (Caraveo-Frescas et al., Applied Physics Letters, 2012).", "limits": "There is no silicon channel, gate metal or fixed charge, and the layer was put at the interface by hand. The potentials have no explicit long-range electrostatics. PET-MAD's energies favour large dipoles more than r²SCAN's do, so it probably exaggerates differences between layers. The slab's free faces can set its gap. The melt's height is fixed by an assumed volume for each oxide, which the added thickness mostly repeats.", "note": "This is one small glass. Its step scatters from glass to glass by 0.6 to 1.2 V, depending on the layer, so only the mean of many is a prediction. A state's shares are of its weight inside VASP's PAW spheres, and another division would give other shares.", "zero_of_the_shifts": "The blank only adds HfO₂ to HfO₂, which should shift nothing, yet its vacuum step lies 0.26 ± 0.05 V from that of the stack with no layer, for an unknown cause. So the zero of these shifts is unsure by about that much, and those from the blank were mostly more negative than the measured ones. This layer's mean shift is negative from the blank and positive from the stack with no layer, so the calculation doesn't show which way it moves a threshold.", "threshold_shift_of_all_cells_V": {"mean": -0.094, "standard_error": 0.076, "cells": 127, "mean_from_the_stack_with_no_layer": 0.171}, "r2SCAN": {"vacuum_step_hafnia_less_silica_eV": 0.53, "slab_gap_eV": 4.411, "highest_filled_state_shares": {"Si": 0.0, "O": 0.94, "Hf": 0.06, "Al": 0.0, "Gd": 0.0}, "lowest_empty_state_shares": {"Si": 0.0, "O": 0.14, "Hf": 0.81, "Al": 0.0, "Gd": 0.05}, "threshold_shift_V": -0.926, "largest_force_left_eV_per_angstrom": 0.1, "dopants": {"Al": {"effective_coordination_number": 4.06, "oxygen_bond_angstrom": 1.767, "share_of_its_oxygens_on_Si": 0.48, "share_of_its_oxygens_on_Hf": 0.52}, "Gd": {"effective_coordination_number": 4.56, "oxygen_bond_angstrom": 2.24, "share_of_its_oxygens_on_Si": 0.2, "share_of_its_oxygens_on_Hf": 0.8}}, "Si_O_Si_bridges": 41, "oxygens_on_one_Si": 14, "O_O_bonds": 0}, "structure_from_the_learned_potentials": {"cell_angstrom": [10.5, 10.5, 30.0], "elements": "Si O O Si Si Si Si O O Si Si O Si O O O O O O Si O O Si O O O O Si O Si O Si O O O O O O Si O O O Si O Si O Si Si O Si O Si Si O O Si O O O O O O O Si O Si O O O O O O O O O O Hf O O O O O O Hf Hf O Hf Hf Hf Hf O Hf O O Hf Hf Hf O O O O O O Hf Hf O O O O O O O Hf O O Hf O O O O O Hf O Hf O O O O O O O Hf O Hf O Hf Hf O O O Hf O Hf Hf Al Al O O O O Al Al Al Gd O O O O O Al O Gd O O", "tags": "11100111110010101000110110011010100010101011100001110010100110110111010111121121121111111211121121112122112111212211122121112212122112112111221111111111111111111111", "positions_angstrom": [[1.833, 0.496, 14.338], [4.245, 4.16, 10.975], [3.372, 8.001, 11.746], [3.596, 3.694, 6.79], [5.059, 10.08, 8.61], [8.817, 6.297, 15.583], [2.176, 5.39, 14.012], [9.561, 10.184, 12.514], [7.146, 1.476, 12.544], [1.882, 7.324, 11.776], [6.963, 6.134, 8.377], [6.933, 4.547, 8.668], [9.918, 9.417, 11.171], [4.485, 0.013, 5.399], [3.637, 5.048, 13.368], [4.47, 0.942, 7.914], [3.894, 2.395, 12.91], [0.477, 1.61, 8.057], [4.698, 9.013, 7.462], [1.615, 8.083, 7.249], [5.531, 6.105, 17.764], [10.245, 5.924, 9.471], [4.222, 6.594, 6.743], [1.925, 0.695, 12.686], [7.7, 3.594, 10.963], [10.227, 4.294, 7.399], [6.672, 10.283, 8.776], [4.549, 9.012, 11.392], [5.036, 4.449, 15.902], [5.058, 1.201, 6.396], [10.293, 4.643, 11.573], [3.952, 9.093, 5.998], [10.143, 10.444, 9.922], [4.401, 7.62, 5.462], [2.312, 8.982, 6.04], [0.42, 6.954, 7.176], [1.699, 6.788, 13.303], [8.428, 6.353, 7.675], [4.208, 3.034, 9.786], [5.656, 6.439, 7.485], [0.715, 8.383, 11.37], [4.059, 3.789, 8.337], [3.297, 1.214, 11.98], [3.283, 1.797, 10.446], [7.11, 3.202, 9.508], [4.502, 2.638, 5.946], [7.608, 0.792, 7.877], [0.862, 3.185, 7.874], [8.03, 2.126, 8.749], [7.348, 7.612, 11.097], [4.387, 10.454, 12.188], [0.749, 4.985, 10.33], [9.959, 5.845, 7.915], [2.048, 3.235, 6.774], [8.598, 8.551, 10.754], [10.395, 0.1, 8.311], [6.755, 7.028, 9.711], [1.39, 3.783, 9.301], [3.802, 5.15, 6.141], [4.349, 9.497, 9.891], [5.116, 0.896, 18.189], [8.996, 0.065, 7.448], [8.558, 1.437, 17.583], [4.386, 3.903, 12.569], [0.916, 9.347, 8.05], [7.316, 3.029, 12.425], [5.714, 2.429, 9.786], [6.066, 8.516, 11.786], [6.688, 1.162, 6.561], [1.931, 6.007, 10.81], [2.917, 7.122, 7.658], [7.801, 6.441, 12.075], [3.703, 7.553, 21.056], [10.321, 5.936, 19.419], [10.22, 9.374, 17.503], [6.901, 0.239, 24.601], [5.022, 4.225, 17.967], [9.946, 7.128, 16.463], [8.831, 6.015, 22.96], [0.537, 3.708, 16.71], [7.421, 7.082, 15.602], [10.095, 3.975, 22.219], [5.512, 9.815, 15.983], [6.679, 0.79, 16.866], [10.129, 3.657, 14.891], [6.223, 1.832, 15.104], [2.94, 8.36, 19.368], [5.869, 6.576, 19.801], [0.423, 2.378, 21.304], [5.429, 5.815, 23.47], [4.11, 5.083, 19.696], [5.717, 2.309, 21.685], [6.796, 1.699, 19.916], [3.742, 9.406, 23.428], [6.032, 10.046, 19.777], [10.492, 5.928, 21.598], [7.768, 7.593, 22.254], [3.204, 3.092, 17.664], [9.355, 9.838, 19.854], [7.939, 10.173, 14.986], [6.814, 4.816, 24.444], [7.113, 9.666, 18.051], [0.534, 7.516, 22.724], [5.661, 9.858, 23.41], [6.26, 7.954, 17.032], [6.62, 8.37, 20.747], [7.575, 2.682, 22.511], [6.396, 6.04, 21.707], [1.526, 3.689, 20.058], [2.549, 6.776, 18.13], [2.153, 2.478, 22.345], [9.256, 7.544, 20.888], [2.906, 0.55, 22.173], [6.227, 7.886, 23.58], [1.385, 1.289, 17.771], [7.87, 2.969, 18.968], [5.966, 3.86, 13.066], [6.547, 0.271, 21.793], [4.787, 4.102, 22.447], [5.055, 8.314, 18.837], [3.675, 6.547, 23.972], [3.134, 4.148, 21.244], [6.622, 3.007, 17.298], [9.53, 7.836, 18.868], [8.71, 9.272, 22.872], [10.054, 0.807, 22.315], [1.043, 8.405, 19.965], [9.066, 2.402, 24.55], [6.672, 4.49, 19.442], [2.002, 5.641, 21.938], [4.622, 1.293, 22.997], [10.125, 0.634, 18.541], [4.107, 2.395, 20.391], [8.344, 0.931, 23.431], [4.422, 7.726, 16.096], [10.358, 9.296, 21.623], [8.468, 4.058, 23.645], [9.668, 2.391, 19.677], [1.556, 0.829, 20.319], [3.95, 10.258, 20.438], [2.625, 7.674, 22.728], [1.62, 9.605, 22.476], [3.18, 1.152, 18.911], [6.657, 3.746, 15.292], [1.848, 2.528, 16.639], [0.388, 8.697, 16.048], [3.075, 9.816, 17.874], [1.699, 1.938, 15.041], [3.238, 10.383, 14.802], [8.336, 3.882, 13.41], [9.056, 5.37, 12.568], [9.349, 0.24, 14.136], [2.941, 6.921, 16.424], [6.148, 0.045, 13.848], [2.05, 8.343, 15.964], [1.155, 4.189, 13.771], [8.489, 4.695, 16.008], [7.665, 7.18, 18.579], [9.512, 1.902, 14.582], [3.669, 9.393, 16.182], [0.471, 10.063, 14.78], [1.367, 4.941, 18.346], [2.334, 5.547, 15.614], [9.585, 5.952, 14.174]]}, "structure_after_r2SCAN": {"cell_angstrom": [10.5, 10.5, 30.0], "elements": "Si O O Si Si Si Si O O Si Si O Si O O O O O O Si O O Si O O O O Si O Si O Si O O O O O O Si O O O Si O Si O Si Si O Si O Si Si O O Si O O O O O O O Si O Si O O O O O O O O O O Hf O O O O O O Hf Hf O Hf Hf Hf Hf O Hf O O Hf Hf Hf O O O O O O Hf Hf O O O O O O O Hf O O Hf O O O O O Hf O Hf O O O O O O O Hf O Hf O Hf Hf O O O Hf O Hf Hf Al Al O O O O Al Al Al Gd O O O O O Al O Gd O O", "tags": "11100111110010101000110110011010100010101011100001110010100110110111010111121121121111111211121121112122112111212211122121112212122112112111221111111111111111111111", "positions_angstrom": [[2.248, 0.465, 14.372], [4.348, 4.229, 10.954], [3.438, 8.086, 11.777], [3.596, 3.694, 6.79], [5.059, 10.08, 8.61], [9.247, 6.367, 15.551], [2.468, 5.476, 14.038], [9.75, 10.203, 12.574], [7.335, 1.504, 12.512], [1.976, 7.358, 11.79], [6.963, 6.134, 8.377], [6.933, 4.547, 8.668], [9.996, 9.429, 11.206], [4.485, 0.013, 5.399], [3.907, 5.167, 13.339], [4.47, 0.942, 7.914], [4.08, 2.468, 12.884], [0.477, 1.61, 8.057], [4.698, 9.013, 7.462], [1.615, 8.083, 7.249], [6.134, 6.15, 17.806], [10.27, 5.906, 9.473], [4.222, 6.594, 6.743], [2.176, 0.685, 12.727], [7.827, 3.617, 10.939], [10.227, 4.294, 7.399], [6.672, 10.283, 8.776], [4.653, 9.044, 11.408], [5.483, 4.534, 15.975], [5.058, 1.201, 6.396], [10.435, 4.622, 11.606], [3.952, 9.093, 5.998], [10.177, 10.436, 9.928], [4.401, 7.62, 5.462], [2.312, 8.982, 6.04], [0.42, 6.954, 7.176], [1.879, 6.829, 13.326], [8.428, 6.353, 7.675], [4.262, 3.077, 9.794], [5.656, 6.439, 7.485], [0.78, 8.382, 11.385], [4.059, 3.789, 8.337], [3.49, 1.266, 11.98], [3.347, 1.846, 10.454], [7.154, 3.219, 9.525], [4.502, 2.638, 5.946], [7.608, 0.792, 7.877], [0.862, 3.185, 7.874], [8.03, 2.126, 8.749], [7.428, 7.585, 11.118], [4.609, 10.529, 12.13], [0.818, 5.006, 10.332], [9.959, 5.845, 7.915], [2.048, 3.235, 6.774], [8.647, 8.588, 10.832], [10.395, 0.1, 8.311], [6.829, 7.025, 9.718], [1.39, 3.783, 9.301], [3.802, 5.15, 6.141], [4.385, 9.478, 9.896], [5.703, 0.966, 18.22], [8.996, 0.065, 7.448], [9.119, 1.471, 17.579], [4.586, 3.974, 12.546], [0.916, 9.347, 8.05], [7.485, 3.059, 12.42], [5.758, 2.452, 9.804], [6.14, 8.468, 11.788], [6.688, 1.162, 6.561], [1.995, 6.055, 10.792], [2.917, 7.122, 7.658], [7.924, 6.404, 12.068], [4.365, 7.589, 21.05], [10.935, 6.005, 19.419], [10.753, 9.373, 17.523], [7.554, 0.286, 24.589], [5.597, 4.28, 18.031], [10.453, 7.142, 16.359], [9.484, 6.063, 22.949], [1.029, 3.713, 16.706], [7.897, 7.211, 15.613], [10.748, 4.022, 22.208], [5.948, 9.889, 16.061], [7.226, 0.836, 16.838], [10.515, 3.709, 14.968], [6.541, 1.902, 15.13], [3.559, 8.422, 19.385], [6.473, 6.64, 19.83], [1.061, 2.424, 21.295], [6.082, 5.863, 23.459], [4.699, 5.101, 19.713], [6.363, 2.37, 21.686], [7.413, 1.742, 19.908], [4.395, 9.454, 23.417], [6.644, 10.111, 19.788], [11.141, 5.979, 21.611], [8.421, 7.641, 22.243], [3.746, 3.116, 17.673], [9.984, 9.879, 19.881], [8.282, 10.337, 15.066], [7.466, 4.864, 24.433], [7.676, 9.728, 18.034], [1.186, 7.564, 22.713], [6.314, 9.905, 23.399], [6.758, 8.027, 17.075], [7.254, 8.427, 20.75], [8.228, 2.729, 22.5], [7.056, 6.084, 21.695], [2.148, 3.731, 20.079], [3.178, 6.842, 18.143], [2.806, 2.526, 22.334], [9.909, 7.596, 20.908], [3.558, 0.598, 22.162], [6.88, 7.934, 23.569], [1.936, 1.309, 17.808], [8.47, 2.996, 18.94], [6.154, 3.902, 13.018], [7.2, 0.318, 21.782], [5.44, 4.15, 22.436], [5.658, 8.367, 18.86], [4.328, 6.594, 23.961], [3.755, 4.165, 21.283], [7.196, 3.068, 17.273], [10.101, 7.882, 18.916], [9.363, 9.32, 22.86], [10.707, 0.854, 22.304], [1.678, 8.452, 19.988], [9.719, 2.45, 24.538], [7.267, 4.497, 19.451], [2.655, 5.689, 21.927], [5.275, 1.34, 22.986], [10.677, 0.657, 18.532], [4.738, 2.422, 20.414], [8.996, 0.979, 23.42], [4.948, 7.765, 16.086], [11.013, 9.347, 21.641], [9.12, 4.106, 23.634], [10.269, 2.408, 19.673], [2.224, 0.892, 20.356], [4.576, 10.287, 20.426], [3.278, 7.722, 22.717], [2.273, 9.653, 22.465], [3.784, 1.208, 18.917], [7.051, 3.782, 15.314], [2.363, 2.543, 16.662], [0.875, 8.693, 16.052], [3.649, 9.868, 17.895], [2.204, 1.891, 15.094], [3.694, 10.327, 14.731], [8.503, 3.884, 13.442], [9.205, 5.364, 12.587], [9.722, 0.293, 14.197], [3.47, 6.964, 16.421], [6.38, 0.094, 13.886], [2.552, 8.391, 16.004], [1.498, 4.226, 13.82], [8.925, 4.771, 16.01], [8.248, 7.241, 18.61], [9.948, 1.959, 14.598], [4.151, 9.428, 16.198], [0.865, 10.06, 14.802], [1.989, 4.979, 18.341], [2.715, 5.651, 15.627], [9.871, 5.979, 14.094]]}, "run_times": ["melt and quench of 2 cells with the learned potential PET-MAD, 64 runs (164 atoms): 2,095 to 5,584 s each on 4 vCPUs (AMD EPYC, Intel Xeon).", "r²SCAN relaxation in VASP, 128 runs (164 atoms): 663 to 18,390 s each on 16 vCPUs (AMD EPYC, Intel Xeon).", "HSE06 single point in VASP, 4 runs (164 atoms): 1,049 to 1,639 s each on 16 vCPUs (AMD EPYC, Intel Xeon)."]}